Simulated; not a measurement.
{"formula": "TaNb6W5", "space_group": "Immm", "property": "plasma frequency and Fermi velocity", "method": {"name": "r²SCAN", "program": "Our DFT code and BoltzTraP2 26.3.1", "known_error": "In our tests on 28 metals, its plasma frequencies missed the measured ones by 13% in the median and were mostly too high, most of all in the magnets Fe and FeSn, at 1.7 and 2.6 times the measured."}, "notes": ["BoltzTraP2 interpolated the bands from 9786 irreducible k-points. The sums over the Fermi surface are at 300 K, without spin–orbit coupling. The plasma frequency is Drude's, unscreened. All electrons are taken to have one mean free path λ, which isn't calculated. Correlations that make electrons heavier are left out."], "structure": {"cell": {"a": 4.579, "b": 6.484, "c": 13.736}, "sites": [["Ta", "2a", 0, 0, 0], ["Nb", "4h", 0, 0.2459, 0.5], ["Nb", "8l", 0, 0.2521, 0.1684], ["W", "2d", 0.5, 0, 0.5], ["W", "4i", 0, 0, 0.333], ["W", "4j", 0.5, 0, 0.1655]], "relaxed_in": "r²SCAN", "starting_structure": "a calculated one from the Alexandria database"}, "values": {"plasma_frequency_eV": 7.09, "rms_fermi_velocity_1e5_m_per_s": 6.33, "resistivity_times_mean_free_path_1e-16_ohm_m2": 6.91, "lowest_plasma_frequency_eV": 6.69, "highest_plasma_frequency_eV": 7.8, "resistivity_times_mean_free_path_along_best_axis_1e-16_ohm_m2": 5.87, "resistivity_times_mean_free_path_along_worst_axis_1e-16_ohm_m2": 7.81}, "ground_state": {"method": "r²SCAN", "program": "our DFT code", "energy_above_hull_meV_per_atom": 35, "magnetic_order": "none"}, "repeats": [{"of": "a sum over the Fermi surface", "report": ["Fermi surface at 300 K, on the structure that our DFT code relaxed, by BoltzTraP2 on VASP's bands in r²SCAN without spin–orbit coupling.", "The plasma frequency is 7.81 eV along b, 6.58 along c and 6.52 along a, with a root mean square of 6.99. The root-mean-square velocity is 6.24 × 10⁵ m/s. On its own k-mesh and at 300 K, this sum has 0.82 states per eV and atom at the Fermi level.", "With one mean free path for all electrons, the resistivity times that path is 5.81 × 10⁻¹⁶ Ω m² along b, 7.53 along c and 8.09 along a, with a harmonic mean of 7.00.", "Each run chooses its own uniform k-mesh, which here has 24,000 points, so part of any difference from another run may be the mesh's."], "run_times": {"this_calculation": ["BoltzTraP2, band interpolation and Boltzmann transport, 4 runs (12 atoms, 14 bands): from 8 s (66 irreducible k-points) to 21 s (1,178 irreducible k-points) on 4 vCPUs, summing to 54 s.", "BoltzTraP2, band interpolation and Boltzmann transport (12 atoms, 14 bands, 3,306 irreducible k-points): 49 s on 32 vCPUs (AMD EPYC)."]}}], "notes_on_the_results": {"notes": ["The plasma frequency is 7.80 eV along b, 6.72 along c and 6.69 along a, with a root mean square of 7.09. On their own k-mesh, these sums have 0.82 states per eV and atom at the Fermi level.", "The resistivity times λ is 5.87 × 10⁻¹⁶ Ω m² along b, 7.37 along c and 7.81 along a, with a harmonic mean of 6.91."]}, "run_times": {"this_property": ["Our DFT code, r²SCAN single point with band energies, 22 runs (12 atoms, 240 k-points): from 11 s (bands at 66 k-points) to 49 s (bands at 1,102 k-points) on 16 vCPUs, summing to 11 min.", "BoltzTraP2, band interpolation and Boltzmann transport, 4 runs (12 atoms, 14 bands): from 8 s (66 irreducible k-points) to 19 s (1,178 irreducible k-points) on 4 vCPUs (AMD EPYC), summing to 54 s.", "BoltzTraP2, band interpolation and Boltzmann transport, 2 runs (12 atoms, 14 bands): 51 s (3,306 irreducible k-points) and 5.0 min (9,786 irreducible k-points) on 32 vCPUs (Intel Xeon).", "Together these used 6.2 vCPU-hours."]}}